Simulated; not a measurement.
{"formula": "Cd(HF)(AsF6)2", "space_group": "P2_1/c", "property": "point defect", "of": {"defect": "As vacancy", "site_is_one_of": [["As", "4e", 0.0036, 0.6252, 0.2986], ["As", "4e", 0.4919, 0.6667, 0.6766]]}, "method": {"name": "r²SCAN supercell at one k-point, searched from several starting structures in PBEsol, corrected for its size, and set against HSE06's band edges", "program": "VASP 6.6.1, with our DFT code for the band edges and the permittivity, and pydefect 0.10.1 for the correction"}, "notes": ["The remaining notes are on the crystal's structure and ground state.", "The gap of a halide in r²SCAN is typically 25 to 35% too narrow, by our tests."], "caution": "Some of these results are doubtful; see the notes after them.", "values": {"stable_charges": null, "transition_levels": null, "formation_energy_with_fermi_level_at_valence_band_top_eV": null, "formation_energy_with_fermi_level_in_mid_gap_eV": null}, "structure": {"cell": {"a": 9.411, "b": 9.345, "c": 10.562, "beta": 104.02}, "sites": [["Cd", "4e", 0.2571, 0.1718, 0.0111], ["As", "4e", 0.0036, 0.6252, 0.2986], ["As", "4e", 0.4919, 0.6667, 0.6766], ["H", "4e", 0.1876, 0.036, 0.5941], ["F", "4e", 0.0476, 0.2249, 0.0756], ["F", "4e", 0.0487, 0.5252, 0.176], ["F", "4e", 0.1054, 0.2588, 0.8166], ["F", "4e", 0.1063, 0.5118, 0.4203], ["F", "4e", 0.1485, 0.0214, 0.2054], ["F", "4e", 0.1502, 0.7341, 0.3126], ["F", "4e", 0.2402, 0.0773, 0.5381], ["F", "4e", 0.3452, 0.723, 0.1569], ["F", "4e", 0.3497, 0.0654, 0.8178], ["F", "4e", 0.3896, 0.5407, 0.5676], ["F", "4e", 0.3954, 0.2069, 0.2201], ["F", "4e", 0.4582, 0.5799, 0.807], ["F", "4e", 0.4621, 0.253, 0.9587]], "relaxed_in": "r²SCAN", "starting_structure": "a measured one from the Crystallography Open Database"}, "ground_state": {"method": "r²SCAN", "program": "our DFT code", "energy_above_hull_meV_per_atom": 0, "magnetic_order": "none"}, "notes_on_the_results": {"notes": ["Charges from +3 to −5 were calculated, in a supercell of 68 atoms whose images lie 9.3 Å apart. There, at one mean-value k-point, away from Γ, VASP relaxed 55 defect structures with PBEsol, and then, with r²SCAN, the best at each charge that the defect held. A relaxation stops, often at its first step in the second functional, once it is predicted to gain under 4 meV more in the first or 8 meV in the second, and that gain is counted. One that runs out of steps may have up to 50 meV left. The size correction (after Kumagai and Oba) uses a static permittivity taken as 4.4 to 8.2 by axis. In our DFT code's perturbation theory with r²SCAN a polar vibration is too near zero in frequency to fix the permittivity, and that vibration is taken as real and very soft.", "The band edges are HSE06's, by our DFT code, 7.0 eV apart. Aligned by the mean electrostatic potential, HSE06's valence-band top lies 1.16 eV below r²SCAN's, and its conduction-band bottom 0.47 eV above r²SCAN's, whose gap is 5.35 eV with the supercell's settings. Unless it is said below, a deep level stays put while those edges move, so its depth changes by that edge's shift.", "The defect's levels aren't settled, since at a charge of −1 and −5 a run didn't finish or didn't settle, and at a charge of +3, +2, +1, 0, −2 and −3 the whole cell rearranged. Started from the same rearrangement, the perfect supercell gains nothing that matters in PBEsol, so the rearrangement is the defect's own, and reaches too far for this cell.", "The study goes on without counting those runs of the defect, so none of the numbers below is settled. That leaves no calculated state at a charge of +3, +2, 0, −1, −2 and −5, though one there may be stable. It may lie far lower, so any formation energy below may be far too high, and any charge beyond those that were calculated is a guess. As the Fermi level rises through the gap, the defect's charge goes from +1 to −3. (+1/−3) isn't settled: at a charge of 0, a state that holds its electron may be missing. The charge of +1 may not be stable at all, since the state at a charge of −2 may lie lower. The charge of −3 may not be stable at all, since the state at a charge of 0 may lie lower.", "At a charge of −3, one F atom nearby moves 2.6 Å, and then has 1 H at 1.29 Å, while one other F atom moves 2.2 Å, and two F have formed a bond of 1.68 Å. At a charge of +1, one F atom nearby moves 1.7 Å, into the empty site, and then has 3 F at 1.66 to 1.80 Å, while 4 other F atoms move 0.9 to 1.3 Å, and 6 atoms have between them formed 3 F–F bonds of 1.41 to 1.66 Å.", "Formation energy, not settled: 6.21 eV with the Fermi level in mid-gap (6.01 eV at the valence-band top and −4.28 eV at the conduction-band bottom), under the conditions of growth that favour the defect most, with a chemical potential, counted from the element at 0 K, of −8.32 eV for As, in equilibrium with F₂ gas at 1000 K and 1 bar, solid CdF₂ from the Materials Project and solid Cd(HF₂)₂ from OQMD. Under the conditions that favour it least, it costs 6.23 eV more. Where the energy is below zero, the defect would form until it had moved the Fermi level.", "At a charge of +3, +2, +1, 0, −1, −2, −3 and −5 at least one starting structure didn't settle, or rearranged the whole cell, and is left out. It didn't settle on every site, so a lower one may have been missed. At a charge of −3 or above, the vacancy's holes can bond the anions around it in many ways. So further starting structures brought those anions together, or moved one towards the empty site. The most promising new structures, if any, were also relaxed in r²SCAN, and count where it finds them clearly lower. A still lower one isn't ruled out. Not every starting structure settled in the search for a distortion that traps a hole at a charge of −3, so a lower state at a charge of −2 may have been missed.", "These further numbers aren't settled. States at a charge of +3, +2, +1, 0, −2 and −3 aren't counted, since the whole cell rearranged. If they are counted, then by r²SCAN's own states, at +3, +2, +1, 0, −2 and −3, (+3/+2) lies 0.64 eV above the valence-band top, (+2/+1) lies 1.40 eV above the valence-band top, (+1/0) lies 1.84 eV above the valence-band top, (0/−2) lies 2.71 eV above the valence-band top and (−2/−3) lies 3.26 eV above the valence-band top. The formation energy in mid-gap is then 5.59 eV, under the conditions of growth that favour the defect most. At a charge of −2 the search for a trapped hole found one that is bound by 4.53 eV, but its level reached the gap's other edge, where this method can't follow it. The distortion that traps the hole costs 1.87 eV, so that its light would peak at 0.59 eV.", "At a charge of +1 it has in effect become F on As's site beside a vacancy of F. No barrier to that change was calculated, so a plain vacancy may persist, with other levels. Only the nearest neighbours are listed, so longer bonds may be left out."], "on_the_method": {"known_error": "This sort of defect wasn't checked systematically, but donors' levels deeper than 0.1 eV were 0.4 eV from measured ones on average, and anion vacancies' 0.6 eV; formation energies were 0.5 eV off for Schottky and Frenkel pairs, nearly all in halides, and a like calculation of neutral oxygen vacancies was 0.8 eV off."}}, "run_times": {"this_property": ["Our DFT code, r²SCAN single point (68 atoms, 12 k-points): 10 s on 16 vCPUs (AMD EPYC).", "Our DFT code, HSE06 single point with band energies (68 atoms, 6 k-points, bands at 1 k-point): 4.4 min on 32 vCPUs (Intel Xeon).", "Our DFT code, r²SCAN single point with band energies (68 atoms, 3×3×3 k-mesh, bands at 4 k-points): 13 s on 16 vCPUs (AMD EPYC).", "Our DFT code, r²SCAN DFPT Γ-point phonons, permittivity and Born charges with their ground state (68 atoms, 12 k-points, further k-points of its own for the field's response): 5.4 min on 16 vCPUs (AMD EPYC).", "pydefect, finite-size charge corrections, 50 runs: 2 to 5 s each on 4 vCPUs, summing to 2.7 min.", "Its runs, timed or not, include those on the perfect crystal, and any on an element, but not those behind its hull of competing phases."]}}